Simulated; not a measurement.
{"material": "Pt(111) on CdF₂(110) (fluorite structure)", "family": "metal films on oxides and halides", "design": {"metal": "Pt(111)", "substrate": "CdF2(110)"}, "interface": "Pt(111) on CdF₂(110) (fluorite structure)", "metal_structure": "fcc", "model": "A clean film on a clean face, at 0 K. It is strained to a common cell with at least six of its atoms to a layer, and never to a smaller one or a multiple of that, even where the two lattices match, so it usually meets the face at many different sites. The work of adhesion is the work to part them, or twice the metal's surface energy if that is less. The contact angle follows from it by the Young–Dupré equation.", "method": "r²SCAN+rVV10 with PAW at 450 eV, in the DFT code. The learned potential PET-MAD searched for the face's reconstruction and the film's placing, and DFT relaxed the lowest that it found, with the ceramic's lower half held and the film's outer layers rigid. There is no dipole correction. Each material's crystal and surface energy, and an insulator's band edges, were calculated once beforehand, and aren't among this design's timed runs.", "check_against_measurements": {"summary": "The work of adhesion was compared with published wetting, mostly read at second hand (Harding 1970, Ogino 1973, Li 1992, Gladkikh 2015, and others). Nearly all is of liquid drops, whose works were divided by 0.78, the median ratio of the liquids' measured tensions to the calculated surface energies. On 46 pairs, changes were 0.73 J/m² off, against 0.84 for predicting none, but changes of substrate alone were no better than predicting none, and Fe, Co and Ni on silica came out about 1 J/m² too low. So the least change is supported only for a change of metal. A single contact angle, fitted to all pairs, does better, at 0.60. Pairs that reacted in the laboratory were left out, though some are allowed here, such as Ti on MgO. The angle was not scored, and the height and the barrier are unchecked. Three pairs that were found later, on Y₂O₃ and BaTiO₃, were missed by 0.4 to 0.6 J/m², and leave those figures nearly as they are. Only 16 of the listed crystals were compared, so the rest are unchecked, as are films of Sb, Bi and compounds.", "properties": {"work of adhesion": {"bar": "missed, with an error in a change of 0.73 J/m² where at most 0.45 was allowed, and 73% of signs right where 80% were needed", "least_change_taken_as_resolved": "0.8 J/m²"}}, "failed": {"a work of adhesion's change between two substrates": "an error in a change of 0.68 J/m², against a bar of 0.45 and 0.60 for predicting no change"}}, "work_of_adhesion_J_per_m2": 0.98, "work_to_part_J_per_m2": 0.98, "work_to_part_before_sides_relax_J_per_m2": 1.14, "work_to_part_by_PET_MAD_J_per_m2": 0.67, "given_back_as_sides_relax_J_per_m2": {"film": 0.02, "ceramic": 0.14}, "contact_angle_degrees": 122, "metal_surface_energy_J_per_m2": 2.1, "ceramic_surface_energy_mean_of_both_faces_J_per_m2": 0.84, "first_layer_above_highest_ceramic_atom_angstrom": 2.28, "first_layer_to_nearest_ceramic_atom": {"Pt–F": {"least_angstrom": 2.23, "mean_angstrom": 2.81, "film_atoms": 12, "film_atoms_near_the_least": 3, "near_means_within_angstrom": 0.35}, "Pt–Cd": {"least_angstrom": 2.74, "mean_angstrom": 3.19, "film_atoms": 12, "film_atoms_near_the_least": 4, "near_means_within_angstrom": 0.35}}, "in_the_top_angstrom_of_a_cell_of_the_bare_face": "2 F and 1 Cd", "area_angstrom2": 81.4, "film_principal_strains": [0.0519, -0.0338], "angle_as_laid_between_film_shortest_in_plane_bond_and_face_shortest_repeat_degrees": 27.9, "k_mesh": [5, 2, 1], "electron_barrier_with_HSE06_edges_eV": 1.77, "ceramic_HSE06_gap_on_its_mesh_eV": 5.28, "barrier_range_over_the_middle_atoms_eV": 0.31, "barrier_definition": "The bulk's HSE06 conduction edge, lined up on the electrostatic potential at the slab's middle atoms, less the slab's r²SCAN+rVV10 Fermi level. The range is the span of those atoms' line-ups. That span is between single sites of a thin, relaxed slab, and isn't the mean's error. In 173 test designs the innermost atoms alone moved the mean by at most about 0.25 eV.", "bulk_HSE06_and_r2SCAN_edges_seconds_on_16_CPUs": 9, "crystals": ["CdF₂ is indexed in Fm-3m, with a = 5.364 Å, as DFT relaxed it. It started from the Crystallography Open Database's entry 9009006, which PET-MAD relaxed first."], "structure_relaxed_by_PET_MAD": {"cell_angstrom": [[0.0, 5.364, 0.0], [-15.173, 0.0, 0.0], [0.0, 0.0, 27.965]], "elements": ["F", "F", "F", "F", "F", "F", "F", "F", "Cd", "Cd", "Cd", "Cd", "F", "F", "F", "F", "F", "F", "F", "F", "Cd", "Cd", "Cd", "Cd", "F", "F", "F", "F", "F", "F", "F", "F", "Cd", "Cd", "Cd", "Cd", "F", "F", "F", "F", "F", "F", "F", "F", "Cd", "Cd", "Cd", "Cd", "F", "F", "F", "F", "F", "F", "F", "F", "Cd", "Cd", "Cd", "Cd", "Pt", "Pt", "Pt", "Pt", "Pt", "Pt", "Pt", "Pt", "Pt", "Pt", "Pt", "Pt", "Pt", "Pt", "Pt", "Pt", "Pt", "Pt", "Pt", "Pt", "Pt", "Pt", "Pt", "Pt", "Pt", "Pt", "Pt", "Pt", "Pt", "Pt", "Pt", "Pt", "Pt", "Pt", "Pt", "Pt", "Pt", "Pt", "Pt", "Pt", "Pt", "Pt", "Pt", "Pt", "Pt", "Pt", "Pt", "Pt"], "positions_angstrom": [[-9.483, 4.088, 5.5], [-5.69, 4.088, 5.5], [-1.897, 4.088, 5.5], [-13.277, 4.088, 5.5], [-9.484, 1.272, 5.5], [-5.691, 1.272, 5.5], [-1.898, 1.272, 5.5], [-13.277, 1.272, 5.5], [-11.38, 5.362, 5.67], [-7.587, 5.362, 5.67], [-3.794, 5.362, 5.67], [-0.001, 5.362, 5.67], [-11.38, 1.361, 7.457], [-7.587, 1.361, 7.457], [-3.794, 1.361, 7.457], [-0.0, 1.361, 7.457], [-11.38, 4.0, 7.458], [-7.587, 4.0, 7.458], [-3.794, 4.0, 7.458], [-0.0, 4.0, 7.458], [-9.483, 2.681, 7.365], [-5.69, 2.681, 7.365], [-1.897, 2.681, 7.365], [-13.277, 2.681, 7.365], [-9.483, 4.023, 9.329], [-5.69, 4.023, 9.329], [-1.897, 4.023, 9.329], [-13.276, 4.023, 9.329], [-9.483, 1.341, 9.329], [-5.69, 1.341, 9.329], [-1.897, 1.341, 9.329], [-13.276, 1.341, 9.329], [-11.38, 0.0, 9.329], [-7.586, 0.0, 9.329], [-3.793, 0.0, 9.329], [0.0, 0.0, 9.329], [-11.423, 1.368, 11.274], [-7.604, 1.333, 11.231], [-3.78, 1.341, 11.221], [0.052, 1.363, 11.238], [-11.408, 4.032, 11.242], [-7.525, 4.003, 11.254], [-3.867, 4.007, 11.298], [0.026, 4.032, 11.24], [-9.476, 2.69, 11.223], [-5.696, 2.631, 11.228], [-1.896, 2.69, 11.218], [-13.281, 2.712, 11.221], [-9.492, 4.061, 13.091], [-5.799, 3.756, 13.436], [-1.857, 4.029, 13.128], [-13.272, 4.18, 13.222], [-9.454, 1.366, 13.167], [-5.676, 1.077, 13.065], [-1.879, 1.338, 13.098], [-13.331, 1.483, 13.354], [-11.343, 5.392, 13.058], [-7.624, 5.34, 13.072], [-3.722, 5.364, 13.072], [-0.025, 5.397, 13.056], [-3.5, 4.521, 15.723], [-3.535, 7.208, 15.689], [-6.039, 5.872, 15.656], [-8.589, 4.51, 15.71], [-6.092, 8.542, 15.571], [-8.64, 7.197, 15.656], [-11.071, 5.855, 15.755], [-13.638, 4.511, 15.633], [-11.11, 8.537, 15.716], [-13.677, 7.207, 15.596], [-1.023, 5.863, 15.723], [-1.076, 8.544, 15.672], [-1.711, 4.518, 17.998], [-1.715, 7.208, 17.991], [-4.255, 5.872, 17.98], [-6.768, 4.568, 17.94], [-4.258, 8.55, 17.982], [-6.761, 7.268, 17.879], [-9.286, 5.869, 17.996], [-11.842, 4.514, 17.99], [-9.295, 8.544, 17.988], [-11.841, 7.202, 17.992], [-14.349, 5.828, 17.918], [-14.354, 8.504, 17.899], [0.015, 4.524, 20.199], [0.015, 7.206, 20.199], [-2.514, 5.865, 20.199], [-5.042, 4.524, 20.199], [-2.514, 8.548, 20.199], [-5.042, 7.206, 20.199], [-7.571, 5.865, 20.199], [-10.1, 4.524, 20.199], [-7.571, 8.548, 20.199], [-10.1, 7.206, 20.199], [-12.629, 5.865, 20.199], [-12.629, 8.548, 20.199], [-3.357, 4.524, 22.465], [-3.357, 7.206, 22.465], [-5.885, 5.865, 22.465], [-8.414, 4.524, 22.465], [-5.885, 8.548, 22.465], [-8.414, 7.206, 22.465], [-10.943, 5.865, 22.465], [-13.472, 4.524, 22.465], [-10.943, 8.548, 22.465], [-13.472, 7.206, 22.465], [-0.828, 5.865, 22.465], [-0.828, 8.548, 22.465]]}, "structure_relaxed_by_DFT": {"cell_angstrom": [[0.0, 5.364, 0.0], [-15.173, 0.0, 0.0], [0.0, 0.0, 27.965]], "elements": ["F", "F", "F", "F", "F", "F", "F", "F", "Cd", "Cd", "Cd", "Cd", "F", "F", "F", "F", "F", "F", "F", "F", "Cd", "Cd", "Cd", "Cd", "F", "F", "F", "F", "F", "F", "F", "F", "Cd", "Cd", "Cd", "Cd", "F", "F", "F", "F", "F", "F", "F", "F", "Cd", "Cd", "Cd", "Cd", "F", "F", "F", "F", "F", "F", "F", "F", "Cd", "Cd", "Cd", "Cd", "Pt", "Pt", "Pt", "Pt", "Pt", "Pt", "Pt", "Pt", "Pt", "Pt", "Pt", "Pt", "Pt", "Pt", "Pt", "Pt", "Pt", "Pt", "Pt", "Pt", "Pt", "Pt", "Pt", "Pt", "Pt", "Pt", "Pt", "Pt", "Pt", "Pt", "Pt", "Pt", "Pt", "Pt", "Pt", "Pt", "Pt", "Pt", "Pt", "Pt", "Pt", "Pt", "Pt", "Pt", "Pt", "Pt", "Pt", "Pt"], "positions_angstrom": [[-9.483, 4.088, 5.5], [-5.69, 4.088, 5.5], [-1.897, 4.088, 5.5], [-13.277, 4.088, 5.5], [-9.484, 1.272, 5.5], [-5.691, 1.272, 5.5], [-1.898, 1.272, 5.5], [-13.277, 1.272, 5.5], [-11.38, 5.362, 5.67], [-7.587, 5.362, 5.67], [-3.794, 5.362, 5.67], [-0.001, 5.362, 5.67], [-11.38, 1.361, 7.457], [-7.587, 1.361, 7.457], [-3.794, 1.361, 7.457], [-0.0, 1.361, 7.457], [-11.38, 4.0, 7.458], [-7.587, 4.0, 7.458], [-3.794, 4.0, 7.458], [-0.0, 4.0, 7.458], [-9.483, 2.681, 7.365], [-5.69, 2.681, 7.365], [-1.897, 2.681, 7.365], [-13.277, 2.681, 7.365], [-9.483, 4.023, 9.329], [-5.69, 4.023, 9.329], [-1.897, 4.023, 9.329], [-13.276, 4.023, 9.329], [-9.483, 1.341, 9.329], [-5.69, 1.341, 9.329], [-1.897, 1.341, 9.329], [-13.276, 1.341, 9.329], [-11.38, 0.0, 9.329], [-7.586, 0.0, 9.329], [-3.793, 0.0, 9.329], [0.0, 0.0, 9.329], [-11.428, 1.356, 11.235], [-7.598, 1.333, 11.2], [-3.769, 1.348, 11.193], [0.058, 1.357, 11.216], [-11.398, 4.032, 11.209], [-7.521, 4.015, 11.233], [-3.872, 4.025, 11.272], [0.03, 4.035, 11.205], [-9.474, 2.685, 11.234], [-5.692, 2.623, 11.265], [-1.891, 2.693, 11.228], [-13.274, 2.716, 11.258], [-9.502, 4.041, 13.044], [-5.797, 3.683, 13.366], [-1.842, 4.034, 13.048], [-13.27, 4.214, 13.134], [-9.451, 1.35, 13.075], [-5.674, 1.016, 12.975], [-1.876, 1.347, 13.049], [-13.305, 1.516, 13.286], [-11.33, 5.398, 13.053], [-7.632, 5.326, 13.079], [-3.702, 5.36, 13.079], [-0.022, 5.403, 13.055], [-3.314, 4.539, 15.689], [-3.319, 7.231, 15.645], [-5.815, 5.919, 15.644], [-8.363, 4.529, 15.687], [-5.836, 8.597, 15.546], [-8.382, 7.216, 15.637], [-10.887, 5.856, 15.718], [-13.406, 4.48, 15.63], [-10.885, 8.533, 15.666], [-13.415, 7.173, 15.578], [-0.778, 5.868, 15.697], [-0.821, 8.547, 15.647], [-1.722, 4.53, 17.923], [-1.732, 7.215, 17.908], [-4.255, 5.883, 17.904], [-6.767, 4.559, 17.889], [-4.284, 8.56, 17.875], [-6.775, 7.25, 17.85], [-9.297, 5.881, 17.925], [-11.849, 4.523, 17.91], [-9.311, 8.56, 17.91], [-11.865, 7.213, 17.89], [-14.349, 5.856, 17.884], [-14.368, 8.534, 17.866], [-0.129, 4.537, 20.1], [-0.129, 7.219, 20.1], [-2.658, 5.878, 20.1], [-5.186, 4.537, 20.1], [-2.658, 8.56, 20.1], [-5.186, 7.219, 20.1], [-7.715, 5.878, 20.1], [-10.244, 4.537, 20.1], [-7.715, 8.56, 20.1], [-10.244, 7.219, 20.1], [-12.773, 5.878, 20.1], [-12.773, 8.56, 20.1], [-3.5, 4.537, 22.366], [-3.5, 7.219, 22.366], [-6.029, 5.878, 22.366], [-8.558, 4.537, 22.366], [-6.029, 8.56, 22.366], [-8.558, 7.219, 22.366], [-11.087, 5.878, 22.366], [-13.616, 4.537, 22.366], [-11.087, 8.56, 22.366], [-13.616, 7.219, 22.366], [-0.972, 5.878, 22.366], [-0.972, 8.56, 22.366]]}, "notes_on_the_results": {"warnings": ["The ceramic's top, from which the height is taken, is at its highest F, and 0.21 Å above the bare face's. Of the atoms in its outer 1 Å, 2 of 8 F have risen by 0.13 to 0.21 Å and 4 of 8 F have sunk by 0.11 to 0.18 Å. The rest have kept their heights within 0.1 Å."]}, "run_times": ["search of a film's placings with PET-MAD (108 atoms): 92 s on 16 vCPUs (AMD EPYC).", "r²SCAN+rVV10 relaxation of a slab, 5 runs (48 to 108 atoms): 35 to 468 s each on 16 vCPUs (AMD EPYC, Intel Xeon).", "r²SCAN+rVV10 levels of a slab (108 atoms): 113 s on 16 vCPUs (AMD EPYC)."]}